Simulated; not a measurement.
{"formula": "Tl2SrUBr8", "space_group": "P-1", "property": "magnetic ground state among collinear orders", "method": {"name": "r²SCAN+U (U = 1 eV on uranium)", "program": "dft", "known_error": "On oxides and halides of Ce and uranium we have tested it on only two measured magnets, which are too few to give its error."}, "notes": ["The moments are spins alone, and a site's is that within a sphere whose radius is about 0.4 of its atom's shortest bond.", "A label such as Br1 counts that element's sites, in the structure's order.", "The values with spin–orbit coupling rest on a further run, with no atom moved and the spins started along c. All the others leave it out. A small change in an actinide's spin doesn't show that the coupling matters little.", "The moments on uranium are the spins alone, without the orbital moment, which opposes the spin and is usually as large or larger. The real moments on uranium, and their order, may be quite different, or they may vanish.", "In our tests on UO₂, CeO₂ and CeF₃, the gap in r²SCAN+U was about 1 to 3 eV too narrow (against the measured gaps in Chen and Kaltsoyannis, J. Phys. Chem. C 126, 11426, 2022; Lukens et al., Chemical Science, 2023; and Itoh et al., Journal of Luminescence, 2009).", "With spin–orbit coupling a gap in r²SCAN+U is usually too narrow, so it needn't be nearer the real one than the gap without."], "caution": "Some of these results are doubtful; see the notes after them.", "structure": {"cell": {"a": 7.364, "b": 7.899, "c": 8.983, "alpha": 74.69, "beta": 73.26, "gamma": 74.25}, "sites": [["Tl", "2i", 0.4396, 0.3789, 0.2754], ["Sr", "1a", 0, 0, 0], ["U", "1b", 0, 0, 0.5], ["Br", "2i", 0.1656, 0.6415, 0.5611], ["Br", "2i", 0.2152, 0.6213, 0.0221], ["Br", "2i", 0.2503, 0.0697, 0.6539], ["Br", "2i", 0.2613, 0.0503, 0.1989]], "relaxed_in": "r²SCAN+U (U = 1 eV on uranium)", "starting_structure": "a calculated one from the Alexandria database"}, "values": {"magnetic_order": "ferromagnetic", "kind_of_order_is_decided_in_this_method": false, "net_moment_μB_per_formula_unit": 2.0, "magnetisation_T": 0.049, "site_moments_μB": {"U": 1.96, "Br1": -0.04}, "with_spin_orbit": {"sizes_of_spin_moments_μB": {"U": 1.85}, "net_spin_moment_μB_per_formula_unit": 1.9}, "without_it_on_the_same_k_points": {"sizes_of_spin_moments_μB": {"U": 1.96}, "net_spin_moment_μB_per_formula_unit": 2.0}}, "ground_state": {"method": "r²SCAN+U", "program": "dft", "energy_above_hull_meV_per_atom": 49}, "notes_on_the_results": {"notes": ["The crystal's relaxation moved far from the starting structure.", "The crystal's relaxation began in space group P2/m with 12 atoms in the primitive cell, and didn't keep that symmetry.", "The magnetic order is undecided, since the lowest states are too close to rank with confidence. One of them has opposed spins and no net moment, and the values are for another. The spins lie 7.4 Å or more apart and hardly couple, so they would be paramagnetic at all but the lowest temperatures.", "This is the lowest state found from 13 collinear starts. With the full k-points, and relaxed only where that promised a gain, the best other state, in which the share of U–U pairs that are opposed is none at 7.36 Å, none at 7.90 Å and all at 8.98 Å, lies within 0.1 meV per U of it.", "The electrons with a U may settle in several states, and this is the lowest that a search found in this cell. The orbitals with a U have less symmetry than the starting structure, and the atoms were free to follow. An order of f orbitals can distort a crystal far more here than it really does."]}}